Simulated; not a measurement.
{"material": "amorphous Hf₅₇Sc₄₃ oxide", "nominal_atomic_percent": {"Hf": 20.47, "O": 64.09, "Sc": 15.44}, "how_its_cells_were_made": "The learned potential PET-MAD-S 1.6 cooled 6 melts of about 103 atoms (starting temperature 3900 to 4500 K) at 86 to 300 K/ps, with its pressure corrected to DFT's, to 45% of their starting temperature, and then to 300 K in a few ps. VASP, in r²SCAN+rVV10 without spin, then relaxed each glass's atoms and volume at 0 K. Springs kept the hot anions from pairing. So fast a quench leaves more disorder than a real glass has, and the composition may really crystallise or unmix.", "cell": "Number 3 of 6. One cell's values scatter about the glass's.", "atoms_in_the_cell": {"Hf": 21, "O": 66, "Sc": 16}, "structure": {"method": "A learned potential's quench, last relaxed in r²SCAN+rVV10 by our DFT code.", "cubic_cell_side_angstrom": 10.698, "positions_angstrom": {"Hf": [[8.48, 5.34, 8.4], [10.21, 8.46, 2.61], [5.64, 3.29, 4.3], [4.83, 5.14, 1.24], [8.72, 8.19, 6.0], [8.3, 0.43, 3.86], [3.5, 8.87, 6.97], [6.54, 0.96, 6.63], [9.15, 0.08, 8.61], [3.4, 1.11, 5.6], [0.88, 3.47, 0.99], [3.07, 4.14, 6.17], [1.93, 6.79, 1.21], [3.59, 5.8, 9.04], [8.72, 5.95, 0.94], [5.49, 1.17, 2.08], [1.06, 6.73, 6.88], [3.73, 8.98, 0.06], [1.8, 1.03, 8.64], [5.9, 6.12, 6.49], [8.09, 2.55, 0.46]], "O": [[8.79, 9.24, 10.1], [7.03, 7.46, 5.12], [7.74, 7.1, 7.45], [10.0, 4.54, 10.66], [10.2, 3.68, 4.71], [7.46, 1.96, 2.62], [9.21, 5.82, 3.04], [1.76, 0.52, 4.45], [9.87, 4.03, 7.66], [7.99, 6.62, 9.93], [3.58, 9.36, 4.33], [5.3, 7.55, 3.32], [7.46, 10.09, 5.44], [4.66, 1.23, 3.89], [4.07, 10.69, 1.35], [10.5, 7.19, 0.84], [2.34, 10.57, 6.96], [0.85, 9.73, 1.9], [9.99, 1.12, 4.73], [9.75, 9.17, 4.45], [9.83, 9.23, 7.34], [7.57, 3.81, 9.61], [5.61, 1.7, 8.34], [1.57, 8.43, 6.01], [10.5, 6.5, 8.56], [0.02, 1.06, 7.34], [4.62, 9.03, 8.69], [1.06, 4.34, 2.7], [4.9, 10.41, 6.28], [5.89, 9.08, 0.07], [8.25, 7.9, 2.05], [4.65, 4.3, 10.11], [1.19, 2.58, 9.8], [2.65, 2.89, 4.65], [1.56, 1.68, 1.85], [0.44, 10.38, 9.59], [4.69, 4.93, 5.03], [4.48, 4.73, 7.5], [1.93, 5.12, 10.6], [5.46, 6.63, 8.42], [2.0, 4.98, 7.79], [5.03, 2.46, 6.04], [3.34, 5.78, 2.4], [7.07, 4.68, 4.13], [6.56, 1.11, 0.29], [7.47, 2.09, 5.08], [9.15, 10.43, 2.08], [9.28, 1.32, 10.2], [3.99, 6.82, 0.08], [7.98, 4.19, 1.54], [7.08, 4.57, 7.15], [6.51, 6.06, 1.42], [1.86, 8.2, 10.38], [4.5, 7.53, 5.87], [3.1, 8.38, 1.94], [1.94, 5.69, 5.34], [7.07, 10.11, 8.26], [5.11, 3.3, 2.25], [1.07, 7.23, 3.14], [8.22, 1.57, 7.56], [6.56, 10.21, 2.87], [2.66, 7.37, 8.06], [9.9, 2.45, 1.75], [2.65, 2.34, 7.2], [3.28, 0.17, 9.67], [10.02, 6.68, 5.73]], "Sc": [[5.44, 0.16, 9.45], [8.62, 3.69, 3.34], [5.84, 3.61, 8.58], [5.62, 9.13, 4.51], [0.51, 10.27, 5.86], [10.69, 0.58, 0.89], [2.65, 10.27, 2.77], [0.92, 2.32, 3.76], [6.69, 8.12, 9.05], [3.42, 7.26, 3.87], [0.57, 4.4, 9.02], [7.05, 6.58, 3.29], [10.63, 8.27, 9.74], [7.56, 9.52, 1.07], [9.52, 2.49, 6.36], [0.24, 5.55, 4.11]]}}, "density": {"method": "The volume that VASP's r²SCAN+rVV10 gave after the learned potential's quench.", "known_error": "It was 4% from the measured density (root mean square) in 45 oxide glasses and dense films.", "g_per_cm3": 7.49}, "thermal_conductivity": {"method": "Calculated by the harmonic theory of Allen and Feldman, in r²SCAN+rVV10 without spin, by our plane-wave PAW DFT code. That relaxed the cell's atoms again at its volume, to 0.003 eV/Å, and found its force constants by perturbation theory, at 500 eV and Γ. They were interpolated to 4×4×4 wavevectors, with the long-ranged forces of the Born charges. A mode's diffusivity sums its couplings to the others by the heat flux, and we gave that sum's delta function a Gaussian's standard deviation of 1.1 meV, which is four spacings of the lower half of the modes. The modes have Bose–Einstein statistics, and the structure is frozen at every temperature. Anharmonicity, the long free paths of sound waves, any electrons' heat and a film's interfaces are left out.", "known_error": "It usually reads low, and it failed its check on films. For about 55 bulk oxide glasses at room temperature, it gave a median 0.8 of the measured value, and 0.65 to 1.1 for eight in ten. About a quarter of those were measured as diffusivities, which we multiplied by our own heat capacities. For 19 oxide and nitride films the median was 0.8 too, but that range was 0.5 to 1.6, and it predicted the changes between one laboratory's films no better than assuming none. In–Zn and In–Ga–Zn oxides read 0.45 to 0.75, and no oxide of Hf or Zr could be checked. Other temperatures are nearly unchecked, and the cold values can be much lower still, as Si₃N₄'s was at 100 K.", "at_300_k_w_per_m_k": 0.934, "along_x_y_and_z_at_300_k_w_per_m_k": [0.944, 0.926, 0.933], "by_temperature_w_per_m_k": {"100 K": 0.425, "150 K": 0.617, "200 K": 0.761, "250 K": 0.863, "300 K": 0.934, "400 K": 1.02, "500 K": 1.07, "600 K": 1.1}}, "dielectric_response": {"method": "Perturbation theory in r²SCAN+rVV10 by our DFT code, on a shifted 2×2×2 mesh, with the ions' part from the harmonic modes at Γ. One soft mode can dominate that part in a cell.", "known_error": "These weren't themselves checked against measurements. In 356 oxide cells both constants were a median 2% above those of a method in VASP, whose static constant erred by about 25% against measured oxides. That one was 1.6 to 1.8 times too high for five of nine films with much La or Zr, and only 0.4 to 0.6 of the four highest measured constants, those of Nb₂O₅, SrTa₂O₆, LaLuO₃ and a bismuth borate.", "electronic_dielectric_constant": 4.46, "static_dielectric_constant": 21.2, "mean_born_charges_e": {"Hf": 4.94, "O": -2.5, "Sc": 3.85}}, "notes_on_the_results": {"remarks": ["2 of the 6 melts showed Bragg peaks at first, and ended amorphous only when cooled again, faster."]}, "run_times": ["r²SCAN+rVV10 relaxation, perturbation theory with a field and Allen–Feldman sums in our DFT code (103 atoms): 761 s on 16 vCPUs (AMD EPYC)."]}